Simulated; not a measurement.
{"formula": "Gd3(BO3)S3", "space_group": "P-1", "property": "relaxed structure and formation energy", "method": {"name": "r²SCAN", "program": "dft", "known_error": "On compounds other than oxides and halides in our tests, it missed measured formation enthalpies by 0.06 eV per atom and volumes by 1.6% on average. Its competing phases and elements may have used any of our builds. Put on one zero, their energies agreed within 0.13 meV per atom in nine of ten, but about one magnetic run in fifty ended in another state."}, "notes": ["A learned potential took the relaxation's first steps, and DFT finished it. No distortion of lower symmetry was looked for, except any that an order of spins or orbitals brings, so the crystal may be unstable against one.", "The hull is built from a list of measured and predicted phases of these elements, in the same method. Most of those were relaxed by a learned potential and then loosely by DFT, which in a few left the potential's cell as it was.", "A label such as Gd1 counts that element's sites, in the structure's order.", "Our list of phases has no other structure of this formula, so none was compared.", "The gap in r²SCAN is typically 20 to 30% too narrow, by our tests.", "r²SCAN can choose the wrong magnetic order, or give one to a crystal that really has none."], "caution": "Some of these results are doubtful; see the notes after them.", "values": {"formation_energy_eV_per_atom": -2.833, "energy_above_hull_meV_per_atom": 0, "cohesive_energy_eV_per_atom": 6.4, "band_gap_eV": 1.84, "gap_is_direct": false, "least_direct_gap_eV": 1.86, "density_g_per_cm3": 6.14, "volume_Å3_per_atom": 16.94, "magnetic_order": "antiferromagnetic", "kind_of_order_is_decided_in_this_method": false, "net_moment_μB_per_formula_unit": 0.0, "dimensions_of_bonding": 3, "is_polar": false, "nearest_neighbours_Å": {"B–O": 1.37, "Gd–O": 2.27, "Gd–S": 2.76}, "neighbours": {"Gd1": "4 O at 2.27 to 2.53 Å and 3 S (1 at 2.76, 1 at 2.81 and 1 at 2.90 Å) [1 more O at 3.01 Å]", "Gd2": "3 O (1 at 2.47, 1 at 2.51 and 1 at 2.56 Å) and 6 S at 2.85 to 3.10 Å", "Gd3": "1 O at 2.41 Å and 6 S at 2.78 to 2.85 Å", "B": "3 O (1 at 1.37 and 2 at 1.38 Å)", "O1": "1 B at 1.37 Å and 2 Gd at 2.27 and 2.34 Å", "O2 and O3": "1 B at 1.38 Å and 3 Gd at 2.37 to 2.56 Å", "S1 and S2": "5 Gd at 2.76 to 3.10 Å", "S3": "5 Gd at 2.79 to 2.95 Å"}, "shortest_distances_of_other_pairs_Å": {"Gd–B": 2.8, "Gd–Gd": 3.74}, "lowest_mixture_of_other_formulas": [{"formula": "Gd2S3", "space_group": "Pnma", "share_of_atoms": 0.5, "formation_energy_eV_per_atom": -2.356, "structure_is_from": "the Materials Project"}, {"formula": "GdBO3", "space_group": "C2/c", "share_of_atoms": 0.5, "formation_energy_eV_per_atom": -3.31, "structure_is_from": "the Materials Project"}], "energy_above_that_mixture_meV_per_atom": 0}, "measured": ["Measured at 293 K: a = 3.972 Å, b = 7.595 Å, c = 11.182 Å, α = 91.40°, β = 91.09° and γ = 90.21° (Chi et al., New Journal of Chemistry, 2016; COD 7055713). The relaxed volume is 0.5% larger. In the measured cell, the relaxed fractional coordinates put every atom within 0.04 Å of its measured place.", "Measured: volume 16.86 Å³/atom (293 K, diffraction)."], "structure": {"cell": {"a": 3.983, "b": 7.609, "c": 11.186, "alpha": 91.25, "beta": 91.24, "gamma": 90.49}, "sites": [["Gd", "2i", 0.2262, 0.2379, 0.006], ["Gd", "2i", 0.2294, 0.6298, 0.6771], ["Gd", "2i", 0.2639, 0.1397, 0.6477], ["B", "2i", 0.3912, 0.5602, 0.1478], ["O", "2i", 0.2654, 0.6297, 0.0442], ["O", "2i", 0.2776, 0.4014, 0.1882], ["O", "2i", 0.3216, 0.3638, 0.802], ["S", "2i", 0.2367, 0.6264, 0.4176], ["S", "2i", 0.252, 0.9413, 0.8602], ["S", "2i", 0.2533, 0.1158, 0.395]], "relaxed_in": "r²SCAN", "before_relaxation": {"source": "a measured one from the Crystallography Open Database", "space_group": "P-1", "cell": {"a": 3.972, "b": 7.595, "c": 11.182, "alpha": 91.4, "beta": 91.09, "gamma": 90.21}, "sites": [["Gd", "2i", 0.2284, 0.2376, 0.0063], ["Gd", "2i", 0.2311, 0.63, 0.6766], ["Gd", "2i", 0.2621, 0.1395, 0.6475], ["B", "2i", 0.384, 0.562, 0.1489], ["O", "2i", 0.265, 0.6308, 0.0451], ["O", "2i", 0.274, 0.4014, 0.188], ["O", "2i", 0.319, 0.3635, 0.8008], ["S", "2i", 0.2388, 0.6255, 0.4181], ["S", "2i", 0.2508, 0.9413, 0.86], ["S", "2i", 0.2531, 0.1156, 0.395]]}}, "notes_on_the_results": {"notes": ["Through its 4 O and 3 S, Gd1 shares edges with 7 Gd and 1 B, and corners with 4 Gd and 2 B. Through its 3 O and 6 S, Gd2 shares faces with 4 Gd, edges with 6 Gd and 1 B, and corners with 6 Gd and 1 B. Through its 1 O and 6 S, Gd3 shares faces with 2 Gd, edges with 7 Gd, and corners with 6 Gd and 1 B. Through its 3 O, B shares edges with 2 Gd, and corners with 4 Gd.", "The formation energy is relative to ferromagnetic hcp Gd, α-rhombohedral B, O₂ molecules and orthorhombic S₈.", "The relaxed crystal is itself among the listed phases, and the Materials Project or the COD lists a sample in its space group.", "The magnetic order is undecided, since the lowest states are too close to rank with confidence.", "The gap depends on the order: in r²SCAN and on the same k-points, another state, with a net moment of 7.0 μB per formula unit, has a gap that is 0.21 eV narrower.", "The band gap is indirect, from Γ to the zone-boundary point k = (0, 0, 0.5). At their nearest, the two edges' k-points lie 0.28 Å⁻¹ apart. The least direct gap lies at Γ. Here k is in the reciprocal axes of the conventional cell."]}, "run_times": {"relaxation_and_ground_state": ["r²SCAN single point, 49 runs (spin-polarised): from 9 s (20 atoms, 30 k-points, light settings) to 33 s (20 atoms, 120 k-points) on 16 vCPUs (AMD EPYC), summing to 11 min.", "r²SCAN relaxation (20 atoms, 30 k-points, spin-polarised, 6 steps): 21 s on 16 vCPUs (Intel Xeon).", "r²SCAN single point with band energies, 2 runs (20 atoms, 120 k-points, spin-polarised): 42 s (bands at 52 k-points) and 59 s (bands at 131 k-points) on 16 vCPUs (AMD EPYC).", "Together these used 3.5 vCPU-hours."]}}